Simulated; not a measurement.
{"formula": "KLiTl2Cl8", "space_group": "I-4", "property": "effective masses", "method": {"name": "r²SCAN+rVV10 without spin–orbit coupling or phonons, as the bare bands' conductivity masses, averaged over each edge's carriers at 300 K", "program": "The DFT code and BoltzTraP2 26.3.1", "known_error": "We have no test on bands as narrow as its holes', whose masses depend strongly on the functional, and whose real carriers often hop as small polarons, while in our tests the electrons' masses of 12 semiconductors were 8% off HSE06's."}, "notes": ["A carrier's mass is the harmonic mean over directions.", "The distance to the next band is the least at one k-point, among the states within 0.1 eV of the edge.", "Spin–orbit coupling splits a degenerate valence top, and can make the holes' density-of-states mass lighter.", "Values are capped at 50 mₑ. A heavier mass is only rough, and the interpolation's noise can make it far too light.", "The remaining notes are on the crystal's structure and ground state.", "The gap of a halide in r²SCAN+rVV10 is typically 25 to 35% too narrow, by our tests."], "structure": {"cell": {"a": 6.567, "c": 14.932}, "sites": [["K", "2a", 0, 0, 0], ["Li", "2c", 0, 0.5, 0.25], ["Tl", "2b", 0, 0, 0.5], ["Tl", "2d", 0, 0.5, 0.75], ["Cl", "8g", 0.1818, 0.2491, 0.4073], ["Cl", "8g", 0.1958, 0.7707, 0.8278]], "relaxed_in": "r²SCAN+rVV10", "starting_structure": "a calculated one from the Alexandria database"}, "values": {"electron_mass_mₑ": 0.59, "electron_masses_by_direction_mₑ": {"in the ab plane": 0.54, "along c": 0.74}, "electron_density_of_states_mass_mₑ": 0.57, "effective_density_of_conduction_states_at_300_K_per_cm3": 1.1e+19, "conduction_bottom_at": "Γ", "distance_to_the_next_conduction_band_eV": 0.96, "hole_mass_mₑ": 5.8, "hole_masses_by_direction_mₑ": {"in the ab plane": 4.0, "along c": "over 50"}, "hole_density_of_states_mass_mₑ": 12, "effective_density_of_valence_states_at_300_K_per_cm3": 9.9e+20, "valence_top_at": "Γ", "distance_to_the_next_valence_band_eV": 0.0}, "ground_state": {"method": "r²SCAN+rVV10", "program": "dft", "energy_above_hull_meV_per_atom": 48, "magnetic_order": "none"}, "notes_on_the_results": {"notes": ["Holes, whose edge lies at Γ: 4.02 mₑ in the ab plane and 50 along c, with a harmonic mean of 5.80. Their density-of-states mass, with all bands and valleys, is 11.6 mₑ. Two bands meet at the edge, to within 5 meV."]}, "run_times": {"this_property": ["r²SCAN+rVV10 single point with band energies, 5 runs (12 atoms, 32 k-points): from 8 s (bands at 34 k-points) to 30 s (bands at 320 k-points) on 16 vCPUs (Intel Xeon), summing to 1.7 min.", "r²SCAN+rVV10 single point with band energies (12 atoms, 32 k-points, bands at 1 k-point): 4 s on 4 vCPUs (AMD EPYC).", "BoltzTraP2, band interpolation and Boltzmann transport (12 atoms, 8 bands, 334 irreducible k-points): 4 s on 4 vCPUs (AMD EPYC).", "Together these used 28 vCPU-minutes."]}}